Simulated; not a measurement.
{"material": "amorphous SiO₂/largely crystalline HfO₂ with an oxide layer of 75% Li and 25% Y", "family": "dipole layers between amorphous silica and largely crystalline hafnia", "design": {"dopant": "Y", "codopant": "Li", "share": 75}, "added_cations_1e14_per_cm2": {"Li": 5.44, "Y": 1.81}, "method": "Learned potentials made this structure. NEP89 quenched the two films, and PET-MAD relaxed them, and then, with every mass set to 25 u, melted the middle of the stack at 5000 K, held it at 3200 K for 4.5 ps, cooled it to 1400 K in 9 ps and then to 100 K, and relaxed it. r²SCAN at 500 eV (PAW, Γ point, dipole correction) then relaxed it for up to 12 steps, towards 0.12 eV/Å. Atoms tagged 0 stayed where the potentials put them, and those tagged 2 moved as one body. The undoped stacks' and crystalline oxides' values were calculated beforehand in the DFT code, with the same PAW files. A threshold shift is the vacuum step of a blank, which is the same stack with a layer of HfO₂, less this stack's.", "check_against_measurements": "This method missed its check: for six elements, differences between mean shifts were 0.32 V off, where 0.25 was allowed and predicting no change gives 0.44. That supports a large change's direction, and not its size. The other quantities are unchecked. No measured shift was compared for Li. Measured with Y alone, in other stacks: −0.14 V for 0.1 nm of its oxide, and −0.22 V for 0.7 nm (Zheng et al., IEEE Transactions on Electron Devices, 2022).", "limits": "There is no silicon channel, gate metal or fixed charge, and the layer was put at the interface by hand. The potentials have no explicit long-range electrostatics. PET-MAD's energies favour large dipoles more than r²SCAN's do, so it probably exaggerates differences between layers. The slab's free faces can set its gap. The melt's height is fixed by an assumed volume for each oxide, which the added thickness mostly repeats.", "note": "This is one small glass. Its step scatters from glass to glass by 0.6 to 1.2 V, depending on the layer, so only the mean of many is a prediction. A state's shares are as the DFT code divides it among the atoms, and another division would give other shares.", "zero_of_the_shifts": "The blank only adds HfO₂ to HfO₂, which should shift nothing, yet its vacuum step lies 0.26 ± 0.05 V from that of the stack with no layer, for an unknown cause. So the zero of these shifts is unsure by about that much, and those from the blank were mostly more negative than the measured ones.", "threshold_shift_of_all_cells_V": {"mean": -0.751, "standard_error": 0.082, "cells": 127, "mean_from_the_stack_with_no_layer": -0.49}, "r2SCAN": {"vacuum_step_hafnia_less_silica_eV": -1.827, "slab_gap_eV": 3.974, "highest_filled_state_shares": {"O": 0.95, "Si": 0.03, "Hf": 0.0, "Li": 0.0, "Y": 0.02}, "lowest_empty_state_shares": {"O": 0.39, "Si": 0.0, "Hf": 0.6, "Li": 0.01, "Y": 0.0}, "threshold_shift_V": 0.736, "largest_force_left_eV_per_angstrom": 0.113, "dopants": {"Li": {"effective_coordination_number": 3.09, "oxygen_bond_angstrom": 1.971, "share_of_its_oxygens_on_Si": 0.33, "share_of_its_oxygens_on_Hf": 0.78}, "Y": {"effective_coordination_number": 4.44, "oxygen_bond_angstrom": 2.204, "share_of_its_oxygens_on_Si": 0.5, "share_of_its_oxygens_on_Hf": 0.5}}, "Si_O_Si_bridges": 44, "oxygens_on_one_Si": 8, "O_O_bonds": 0}, "structure_from_the_learned_potentials": {"cell_angstrom": [10.5, 10.5, 28.0], "elements": "O O O Si O O Si Si O O O O O O Si O O Si Si O O O Si O O Si Si Si Si O O O Si Si O O O O O O O O O Si O Si O O O O O O Si Si Si O Si O Si O Si O O Si O Si Si O O O O O O O Hf Hf O O O Hf O O O Hf O Hf Hf O O O O Hf O Hf O O Hf O Hf O Hf O O Hf O Hf O O O O O O Hf O O O O Hf Hf Hf O O O O O Hf O Hf O O O Hf Hf Hf O O Hf O Hf O O O O O Li Li Li O O Li O Li O Y O Li Y O", "tags": "01010100010011000111100111110000001010000111001100110011100000001111001121211112211112222111111121111222212212222111221122211112121121122122112111111111111111", "positions_angstrom": [[1.491, 1.993, 8.856], [2.3, 4.477, 10.209], [9.067, 2.102, 5.35], [6.782, 8.914, 10.546], [9.126, 8.83, 7.508], [4.896, 6.574, 12.414], [10.117, 4.784, 8.232], [3.852, 3.66, 6.519], [1.049, 8.034, 7.574], [5.849, 8.497, 9.311], [8.272, 7.332, 5.507], [5.706, 0.946, 8.077], [7.315, 2.245, 9.667], [0.284, 10.176, 8.961], [5.2, 6.271, 7.134], [8.322, 10.027, 5.312], [3.523, 3.583, 8.079], [0.935, 0.812, 9.846], [0.176, 2.214, 12.334], [0.156, 3.826, 12.24], [7.893, 7.884, 11.048], [2.605, 4.09, 5.607], [10.39, 8.672, 8.51], [2.151, 0.208, 10.791], [9.694, 6.231, 11.916], [7.052, 3.005, 11.064], [7.959, 1.948, 13.721], [9.668, 4.737, 11.339], [1.323, 4.971, 5.981], [8.034, 4.657, 5.704], [4.728, 7.453, 6.128], [4.507, 6.543, 8.581], [7.152, 0.854, 8.828], [3.943, 8.838, 6.424], [3.638, 8.045, 10.632], [4.949, 4.838, 6.429], [10.081, 4.726, 9.798], [9.481, 3.463, 7.528], [6.614, 1.457, 5.631], [8.233, 0.871, 7.609], [0.058, 4.29, 5.242], [7.457, 10.26, 9.977], [5.73, 3.852, 11.087], [4.306, 8.03, 9.163], [1.112, 4.947, 7.609], [1.286, 8.006, 5.962], [10.374, 1.492, 10.911], [3.455, 2.367, 10.6], [4.82, 10.1, 5.997], [6.773, 6.34, 7.395], [8.225, 4.058, 11.454], [10.181, 7.827, 9.858], [9.26, 3.594, 5.911], [5.319, 1.043, 6.487], [2.605, 3.168, 9.354], [3.6, 8.729, 13.262], [2.924, 1.302, 11.722], [9.29, 6.03, 7.592], [9.034, 8.709, 5.883], [0.013, 8.662, 5.234], [8.076, 6.075, 6.511], [2.578, 8.879, 5.573], [1.52, 6.485, 5.484], [8.101, 0.973, 5.986], [5.752, 9.118, 11.823], [4.441, 8.081, 12.082], [9.506, 7.756, 11.345], [10.056, 8.743, 12.453], [3.565, 8.89, 8.003], [4.25, 2.17, 6.091], [4.091, 1.059, 12.792], [7.159, 1.859, 12.284], [6.811, 5.404, 22.06], [7.963, 5.299, 16.886], [4.099, 5.641, 22.16], [4.696, 8.958, 18.389], [7.652, 3.376, 14.423], [0.127, 2.404, 16.987], [0.355, 5.439, 17.126], [4.216, 1.738, 22.199], [8.123, 0.29, 22.202], [4.484, 0.221, 15.409], [5.685, 3.989, 18.57], [9.526, 9.081, 18.435], [0.155, 8.604, 16.819], [6.881, 7.332, 21.373], [1.317, 3.597, 20.591], [5.178, 7.354, 22.593], [10.397, 3.521, 22.179], [7.495, 2.246, 17.039], [0.203, 1.984, 20.027], [3.05, 9.24, 15.099], [1.826, 7.53, 15.227], [1.573, 7.158, 17.29], [8.166, 1.303, 19.889], [5.206, 2.545, 16.112], [9.474, 9.112, 21.995], [2.643, 6.669, 19.09], [4.142, 5.432, 18.393], [8.253, 7.533, 17.939], [9.104, 1.967, 18.19], [7.94, 8.089, 22.766], [8.226, 6.214, 20.229], [9.089, 5.141, 21.753], [5.606, 1.988, 20.766], [3.894, 2.164, 14.623], [2.63, 2.148, 21.118], [4.81, 5.428, 20.345], [4.052, 3.911, 13.712], [2.245, 5.054, 21.597], [2.894, 0.03, 22.359], [8.398, 9.045, 20.284], [6.301, 3.91, 20.611], [8.427, 10.468, 17.421], [3.341, 9.614, 19.976], [2.428, 3.753, 18.795], [10.172, 6.801, 22.239], [4.089, 8.968, 21.829], [7.053, 7.184, 16.36], [6.488, 0.453, 16.441], [4.546, 3.688, 22.674], [5.407, 0.049, 22.319], [7.934, 3.328, 21.658], [5.284, 7.016, 18.077], [0.166, 7.31, 18.958], [9.214, 5.726, 18.46], [8.711, 3.785, 18.942], [9.301, 1.833, 21.536], [3.043, 8.849, 17.203], [0.122, 0.384, 22.147], [2.271, 2.658, 15.567], [6.754, 3.927, 16.107], [6.743, 0.148, 20.694], [1.559, 3.819, 17.015], [1.428, 10.282, 15.058], [2.792, 7.382, 22.055], [1.603, 0.252, 20.626], [5.653, 0.293, 18.465], [1.209, 6.859, 20.848], [5.714, 8.802, 20.426], [0.578, 10.361, 18.848], [0.032, 5.157, 20.19], [0.751, 8.828, 20.962], [6.018, 8.968, 16.651], [1.323, 10.151, 17.151], [6.334, 5.958, 13.493], [5.169, 2.206, 18.261], [7.314, 0.72, 14.563], [8.281, 7.718, 14.982], [0.711, 1.538, 15.234], [9.607, 1.749, 13.498], [4.002, 5.382, 14.998], [5.875, 5.692, 15.409], [3.928, 4.656, 11.667], [3.0, 5.393, 16.699], [5.858, 0.288, 12.868], [10.313, 8.504, 14.608], [1.722, 1.874, 12.744]]}, "structure_after_r2SCAN": {"cell_angstrom": [10.5, 10.5, 28.0], "elements": "O O O Si O O Si Si O O O O O O Si O O Si Si O O O Si O O Si Si Si Si O O O Si Si O O O O O O O O O Si O Si O O O O O O Si Si Si O Si O Si O Si O O Si O Si Si O O O O O O O Hf Hf O O O Hf O O O Hf O Hf Hf O O O O Hf O Hf O O Hf O Hf O Hf O O Hf O Hf O O O O O O Hf O O O O Hf Hf Hf O O O O O Hf O Hf O O O Hf Hf Hf O O Hf O Hf O O O O O Li Li Li O O Li O Li O Y O Li Y O", "tags": "01010100010011000111100111110000001010000111001100110011100000001111001121211112211112222111111121111222212212222111221122211112121121122122112111111111111111", "positions_angstrom": [[1.491, 1.993, 8.856], [2.242, 4.465, 10.172], [9.067, 2.102, 5.35], [6.774, 8.906, 10.505], [9.126, 8.83, 7.508], [4.906, 6.554, 12.336], [10.117, 4.784, 8.232], [3.852, 3.66, 6.519], [1.049, 8.034, 7.574], [5.84, 8.521, 9.265], [8.272, 7.332, 5.507], [5.706, 0.946, 8.077], [7.328, 2.276, 9.608], [0.238, 10.184, 8.949], [5.2, 6.271, 7.134], [8.322, 10.027, 5.312], [3.523, 3.583, 8.079], [0.896, 0.821, 9.822], [0.126, 2.222, 12.294], [0.1, 3.834, 12.228], [7.871, 7.839, 10.938], [2.605, 4.09, 5.607], [10.39, 8.672, 8.51], [2.108, 0.198, 10.748], [9.695, 6.262, 11.913], [7.028, 3.052, 10.986], [7.866, 1.975, 13.638], [9.635, 4.767, 11.329], [1.323, 4.971, 5.981], [8.034, 4.657, 5.704], [4.728, 7.453, 6.128], [4.507, 6.543, 8.581], [7.152, 0.854, 8.828], [3.943, 8.838, 6.424], [3.629, 8.049, 10.604], [4.949, 4.838, 6.429], [10.06, 4.739, 9.796], [9.481, 3.463, 7.528], [6.614, 1.457, 5.631], [8.233, 0.871, 7.609], [0.058, 4.29, 5.242], [7.448, 10.272, 9.986], [5.698, 3.884, 10.976], [4.304, 8.033, 9.146], [1.112, 4.947, 7.609], [1.286, 8.006, 5.962], [10.328, 1.506, 10.873], [3.439, 2.365, 10.558], [4.82, 10.1, 5.997], [6.773, 6.34, 7.395], [8.175, 4.121, 11.421], [10.201, 7.786, 9.825], [9.26, 3.594, 5.911], [5.319, 1.043, 6.487], [2.585, 3.161, 9.329], [3.576, 8.681, 13.199], [2.89, 1.293, 11.656], [9.29, 6.03, 7.592], [9.034, 8.709, 5.883], [0.013, 8.662, 5.234], [8.076, 6.075, 6.511], [2.578, 8.879, 5.573], [1.52, 6.485, 5.484], [8.101, 0.973, 5.986], [5.756, 9.097, 11.791], [4.448, 8.061, 12.037], [9.471, 7.757, 11.276], [9.966, 8.827, 12.326], [3.565, 8.89, 8.003], [4.25, 2.17, 6.091], [4.048, 1.01, 12.712], [7.118, 1.892, 12.18], [6.593, 5.408, 21.855], [7.766, 5.306, 16.718], [3.881, 5.645, 21.955], [4.509, 8.955, 18.198], [7.519, 3.394, 14.33], [-0.084, 2.436, 16.794], [0.144, 5.463, 16.924], [3.998, 1.742, 21.994], [7.905, 0.293, 21.997], [4.288, 0.219, 15.317], [5.477, 3.999, 18.355], [9.322, 9.082, 18.25], [-0.04, 8.608, 16.639], [6.663, 7.335, 21.168], [1.099, 3.601, 20.386], [4.96, 7.358, 22.388], [10.179, 3.525, 21.974], [7.297, 2.24, 16.89], [-0.016, 1.995, 19.826], [2.871, 9.242, 14.963], [1.647, 7.525, 15.047], [1.37, 7.161, 17.107], [7.957, 1.297, 19.695], [5.011, 2.533, 15.99], [9.256, 9.116, 21.79], [2.433, 6.67, 18.898], [3.934, 5.441, 18.189], [8.071, 7.541, 17.737], [8.919, 1.966, 18.013], [7.722, 8.093, 22.561], [8.008, 6.218, 20.024], [8.871, 5.145, 21.548], [5.388, 1.992, 20.561], [3.723, 2.157, 14.495], [2.412, 2.152, 20.913], [4.591, 5.432, 20.14], [3.952, 3.893, 13.585], [2.027, 5.058, 21.392], [2.676, 0.034, 22.154], [8.18, 9.049, 20.08], [6.083, 3.914, 20.406], [8.24, 10.474, 17.241], [3.125, 9.626, 19.772], [2.2, 3.766, 18.588], [9.954, 6.805, 22.034], [3.871, 8.972, 21.624], [6.871, 7.182, 16.163], [6.299, 0.464, 16.293], [4.328, 3.692, 22.469], [5.189, 0.053, 22.114], [7.716, 3.332, 21.453], [5.078, 7.02, 17.902], [-0.039, 7.319, 18.773], [9.013, 5.728, 18.267], [8.49, 3.782, 18.769], [9.082, 1.837, 21.331], [2.84, 8.842, 17.033], [-0.097, 0.387, 21.942], [2.089, 2.668, 15.395], [6.547, 3.928, 15.993], [6.525, 0.152, 20.489], [1.351, 3.846, 16.804], [1.251, 10.277, 14.882], [2.574, 7.385, 21.85], [1.385, 0.256, 20.421], [5.467, 0.298, 18.302], [0.991, 6.863, 20.643], [5.496, 8.806, 20.221], [0.365, 10.388, 18.638], [-0.181, 5.155, 19.98], [0.533, 8.832, 20.757], [5.84, 8.964, 16.477], [1.124, 10.142, 16.96], [6.295, 5.801, 13.369], [4.942, 2.201, 18.096], [7.177, 0.734, 14.428], [8.097, 7.691, 14.779], [0.54, 1.541, 15.106], [9.529, 1.774, 13.448], [3.832, 5.407, 14.816], [5.688, 5.679, 15.26], [3.899, 4.685, 11.567], [2.801, 5.406, 16.495], [5.828, 0.297, 12.797], [10.143, 8.468, 14.45], [1.683, 1.88, 12.671]]}, "run_times": ["melt and quench of 2 cells with the learned potential PET-MAD, 64 runs (158 atoms): 1,985 to 5,179 s each on 4 vCPUs (AMD EPYC, Intel Xeon).", "r²SCAN relaxation, 127 runs (158 atoms): 90 to 595 s each on 16 vCPUs (AMD EPYC, Intel Xeon).", "HSE06 single point, 4 runs (158 atoms): 403 to 1,016 s each on 16 vCPUs (AMD EPYC, Intel Xeon)."]}